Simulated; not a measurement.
{"series": "Capture at the levels of C_Si–C_Si in 4H-SiC", "what_changes": "the charge", "about": "These values are gathered from the members' own records, and the series may have further members that aren't given here. A pair of members is compared in the methods that have both. The methods disagree on it if two put it in opposite orders, each by more than any stated margin, and it's otherwise too close to tell if one is within that margin. Signs are counted likewise. A percentage is null where the mean size is within the margin. Agreement between methods doesn't show that they're right.", "quantities": [{"quantity": "the level above the valence band, in eV", "methods_and_checks": ["DFT, in supercells of 120 to 224 sites, with the screened hybrid HSE06, r²SCAN with 1/ε∞ of exact exchange (DD-r²SCAN), the middle-range hybrid HISS and plain r²SCAN. Each has its own band edges and its own curves, along the line between the two charges' minima. A small v is a vacancy. HSE06's levels passed their lab check, missing 55 measured ones, mostly in Si, Ge and GaN, by 0.13 eV on average (10% of the gap), while HISS's and r²SCAN's failed it. HSE06's differences within a host missed by 0.14 eV, nearly their own mean size, its only three in oxides were about 0.4 eV too shallow, and no gate oxide or silicon nitride was checked."], "members": [{"member": "(+2/+1)", "note": "It lies on the quasi-cubic site of Si and the quasi-cubic site of Si. Its own record has further notes. It's outside the gap in r²SCAN.", "HSE06": 0.18, "DD-r²SCAN": 0.14, "HISS": 0.39, "r²SCAN": -0.3}, {"member": "(+1/0)", "note": "It lies on the quasi-cubic site of Si and the quasi-cubic site of Si. Its own record has further notes. It's outside the gap in r²SCAN.", "HSE06": 0.24, "DD-r²SCAN": 0.48, "HISS": 0.58, "r²SCAN": 0.0}], "agreement": {"margin": 0.03, "all methods": {"on_each_member's_sign": {"agree": 0}, "on_each_pair's_order": {"disagree": 0}}, "DD-r²SCAN against HSE06": {"on_each_member's_sign": {"disagree": 0}, "on_each_pair's_order": {"disagree": 0}, "mean_absolute_difference_as_percent_of_the_mean_size": 66.7, "mean_absolute_difference_in_changes_between_members_as_percent_of_their_mean_size": 466.7}, "HISS against HSE06": {"on_each_member's_sign": {"disagree": 0}, "on_each_pair's_order": {"disagree": 0}, "mean_difference": 0.275, "mean_absolute_difference_as_percent_of_the_mean_size": 131.0, "mean_absolute_difference_in_changes_between_members_as_percent_of_their_mean_size": 216.7}, "r²SCAN against HSE06": {"on_each_member's_sign": {"agree": 0}, "on_each_pair's_order": {"disagree": 0}, "mean_difference": -0.36, "mean_absolute_difference_as_percent_of_the_mean_size": 171.4, "mean_absolute_difference_in_changes_between_members_as_percent_of_their_mean_size": 400.0}}}, {"quantity": "the mean of the two charges' relaxation energies, in eV", "methods_and_checks": ["DFT, in supercells of 120 to 224 sites, with the screened hybrid HSE06, r²SCAN with 1/ε∞ of exact exchange (DD-r²SCAN), the middle-range hybrid HISS and plain r²SCAN. Each has its own band edges and its own curves, along the line between the two charges' minima. A small v is a vacancy. These missed their lab check: 20 in HSE06, mostly in GaN, were too large by 0.17 eV on average (53% of their mean), as an offset and not a factor, though changes within a host were good to 28%."], "members": [{"member": "(+2/+1)", "note": "It lies on the quasi-cubic site of Si and the quasi-cubic site of Si. Its own record has further notes.", "HSE06": 1.07, "DD-r²SCAN": 0.99, "HISS": 1.19, "r²SCAN": 0.56}, {"member": "(+1/0)", "note": "It lies on the quasi-cubic site of Si and the quasi-cubic site of Si. Its own record has further notes. HSE06's, DD-r²SCAN's, HISS's and r²SCAN's rest on an extended curve."}]}, {"quantity": "the classical barrier to capturing a hole, in eV, where the level is in the gap and the curves give one under 2.5", "methods_and_checks": ["DFT, in supercells of 120 to 224 sites, with the screened hybrid HSE06, r²SCAN with 1/ε∞ of exact exchange (DD-r²SCAN), the middle-range hybrid HISS and plain r²SCAN. Each has its own band edges and its own curves, along the line between the two charges' minima. A small v is a vacancy. These missed their lab check: half of 16 in HSE06 were 0.12 to 2.3 eV where the measured activation energy is under 0.09, so a high one doesn't show that the real capture is slow."], "members": [{"member": "(+2/+1)", "note": "It lies on the quasi-cubic site of Si and the quasi-cubic site of Si. Its own record has further notes."}, {"member": "(+1/0)", "note": "It lies on the quasi-cubic site of Si and the quasi-cubic site of Si. Its own record has further notes. HSE06's, DD-r²SCAN's and HISS's rest on an extended curve."}]}]}